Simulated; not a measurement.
{"formula": "SrRuOsO6", "space_group": "P312", "property": "refractive index and optical absorption", "method": {"name": "r²SCAN by independent particles, moved to HSE06's gap, without excitons, local fields, phonons or spin–orbit coupling", "program": "dft", "known_error": "We have no test on magnets, and in our tests on 54 other crystals with direct gaps over 1.2 eV, it missed the refractive index measured below the gap by 3% on average."}, "notes": ["Spin–orbit coupling, which is left out, may change the gap and this spectrum.", "The onsets share the error of HSE06's gap. In our one test on a magnet of a 4d or 5d metal HSE06's gap was about 2 eV wider than the measured one, and in 44 magnetic insulators of 3d metals it missed by 0.7 eV on average.", "Coordinates of k are in the reciprocal axes of the conventional cell.", "The remaining notes are on the crystal's structure and ground state.", "The magnetic orders were compared without spin–orbit coupling, which is strong on Ru and Os, and can change which is lowest.", "r²SCAN can choose the wrong magnetic order, or give one to a crystal that really has none."], "caution": "Some of these results are doubtful; see the notes after them.", "values": {"refractive_index_at_long_wavelengths": 2.69, "electronic_permittivity": 7.39, "refractive_index_at_589_nm": 3.9, "refractive_index_at_589_nm_by_polarisation": {"across c": 4.75, "along c": 2.22}, "birefringence_at_long_wavelengths": 0.776, "birefringence_at_589_nm": 2.524, "abbe_number": null, "onset_of_direct_absorption_at_1_per_μm_eV": 1.72, "onset_above_band_gap_eV": 0.39, "onset_of_direct_absorption_at_10_per_μm_eV": 1.83, "direct_absorption_at_589_nm_per_μm": 41, "efficiency_of_an_ideal_solar_cell_0.5_μm_thick_by_direct_absorption_percent": 23.5}, "structure": {"cell": {"a": 5.25, "c": 5.231}, "sites": [["Sr", "1a", 0, 0, 0], ["Ru", "1d", "1/3", "2/3", 0.5], ["Os", "1f", "2/3", "1/3", 0.5], ["O", "6l", 0.3797, 0.0025, 0.3002]], "relaxed_in": "r²SCAN", "starting_structure": "a calculated one from the Alexandria database"}, "ground_state": {"method": "r²SCAN", "program": "dft", "energy_above_hull_meV_per_atom": 0, "magnetic_order": "ferrimagnetic", "kind_of_order_is_decided_in_this_method": false}, "notes_on_the_results": {"notes": ["Every transition is moved up by 1.02 eV, which makes the least direct gap 1.47 eV, as in HSE06. The band gap in HSE06 is 1.33 eV, and without phonons nothing is absorbed between the two.", "The transition across r²SCAN's least direct gap, at a point near k = (0.67, −0.33, 0.05), is weak: its Kane energy 2|p|²/m is 0.01 eV, as a mean over polarisations (0.00 across c and 0.04 along c). No transition at that point up to 3.0 eV higher has a mean Kane energy of 1 eV.", "Some polarisation reaches 1 per μm at 1.52 eV, and at 1.74 eV all of them do, a spread of 0.23 eV. By axis, it is first reached at 1.74 eV across c and 1.52 eV along c.", "Up to 8 eV, the mean ε₂, smoothed by 0.1 eV, has peaks of 16 at 2.2 eV, 7.0 at 3.3 eV, 5.5 at 5.1 eV and 4.8 at 7.2 eV.", "Light of 589 nm lies above the direct gap, so the index there is the real part of a complex one, which we haven't tested and which can change fast with the wavelength. The mean index doesn't rise from 656 nm to 486, where it is 3.90 and 1.42, so it has no Abbe number.", "The mean indices, the absorption, its onsets and the efficiency are from n and k averaged over the three principal polarisations, whose permittivities are the eigenvalues of the complex tensor. The electronic permittivity is the mean of those eigenvalues in the static limit, and so needn't be the mean index squared. At 589 nm the three polarisations have indices of 2.22, 4.75 and 4.75, and coefficients 4πk/λ of 6.6, 59 and 59 per μm. Where the polarisations differ much, a real film or powder can be far from their mean, depending on its grains' size and orientation.", "Sunlight (AM1.5G) offers 35.3 mA/cm² above the band gap of 1.33 eV, of which a film 500 nm thick on a mirror, with no reflection at its front, absorbs 24.9 by direct transitions. With only the radiative loss of a perfect absorber with that gap, a film's efficiency would be 23.5%. That is as uncertain as the absorption near the edge.", "The shift exceeds the gap that it corrects, so the strength of the absorption near the edge is uncertain. Where that absorption is strong, the index is uncertain too, even at long wavelengths. In a magnet one shift for all transitions is crude, and those within an ion's own shell, which colour many such crystals, are missing. If p, d or f levels of Os form a band edge, spin–orbit coupling mixes them, which can brighten a weak or forbidden transition, though not one that parity forbids, and can shrink the spread between polarisations.", "HSE06 can hold up moments and open a false gap in a compound of a 4d or 5d metal that is really a metal, as many ruthenates and molybdates are.", "The remaining notes are on the crystal's structure and ground state.", "Without a U, the gap in r²SCAN of a compound with moments on an open d shell can be several times too narrow."]}, "run_times": {"this_property": ["HSE06 single point with band energies (9 atoms, 4×4×4 k-mesh, bands at 5 k-points, spin-polarised): 44 s on 16 vCPUs (Intel Xeon).", "r²SCAN single point with independent-particle optics (9 atoms, 384 k-points, 82 bands, k·p interpolation between the k-points, spin-polarised): 2.9 min on 4 vCPUs (Intel Xeon).", "r²SCAN single point with independent-particle optics (9 atoms, 384 k-points, 1 k-point for the optics, 27 empty bands, spin-polarised): 2.4 min on 4 vCPUs (Intel Xeon).", "Together these used 33 vCPU-minutes."]}}